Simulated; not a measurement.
{"formula": "Ba2BiSbO6", "space_group": "C2/m", "property": "point defect", "of": {"defect": "Sn on Bi's site"}, "method": {"name": "r²SCAN supercell at one k-point, searched from several starting structures in PBEsol, relaxed in VASP, given its energies by single points in our DFT code, corrected for its size, and set against HSE06's band edges", "program": "VASP 6.6.1 for the supercells' structures, with our DFT code for their energies, our DFT code for the band edges and the permittivity, and pydefect 0.10.1 for the correction", "known_error": "Twenty donors' levels were 0.15 eV from measured ones on average, but the seven deeper than 0.1 eV were 0.4 off and the worst 1.4; formation energies were 0.5 eV off for Schottky and Frenkel pairs, nearly all in halides, and a like calculation of neutral oxygen vacancies was 0.8 eV off. All those tests but the oxygen vacancies' had VASP's energies for the supercells, and not our DFT code's. The cells weren't relaxed again in our DFT code, which would usually change the energies only slightly. A capture's relaxation and emission peak are more sensitive to that."}, "notes": ["Charges from +1 to −1 were calculated, in a supercell of 60 atoms whose images lie 10.5 Å apart. There, at one mean-value k-point, away from Γ, VASP relaxed nine defect structures with PBEsol, and then, with r²SCAN, the best at each charge that the defect held. A relaxation stops, often at its first step in the second functional, once it is predicted to gain under 4 meV more in the first or 8 meV in the second, and that gain is counted. One that runs out of steps may have up to 50 meV left. The size correction (after Kumagai and Oba) uses a static permittivity of 28 to 32 by axis.", "Only the nearest neighbours are listed, so longer bonds may be left out. In such a compound of Bi, HSE06's gap may be too wide as well as too narrow, and the levels' depths err with it. The edges' error also passes into the formation energies of charged states, and of those with a shallow or localised carrier.", "The remaining notes are on the crystal's structure and ground state.", "With spin–orbit coupling a gap in r²SCAN is usually too narrow, so it needn't be nearer the real one than the gap without."], "structure": {"cell": {"a": 10.465, "b": 6.041, "c": 6.094, "beta": 125.32}, "sites": [["Ba", "4i", 0.2489, 0, 0.7459], ["Bi", "2a", 0, 0, 0], ["Sb", "2d", 0, 0.5, 0.5], ["O", "4i", 0.2692, 0, 0.2141], ["O", "8j", 0.0294, 0.2666, 0.2999]], "relaxed_in": "r²SCAN", "starting_structure": "a measured one from the Crystallography Open Database"}, "values": {"host_band_gap_eV": 2.81, "stable_charges": [1, -1], "transition_levels": [{"charges": "+1/-1", "above_valence_band_eV": 2.2, "below_conduction_band_eV": 0.61}], "formation_energy_with_fermi_level_at_valence_band_top_eV": {"+1": -1.21, "0": 1.25, "-1": 3.19}, "formation_energy_with_fermi_level_in_mid_gap_eV": 0.2, "growth_for_these_energies": {"favours_the_defect": "most", "chemical_potentials_from_elements_at_0_K_eV": {"Sn": -1.72, "Bi": -0.43}, "in_equilibrium_with": ["solid Ba₄Sb₂O₉ (structure by analogy)", "solid BaSb₂O₆ from the Materials Project", "solid Ba₂Sb₂O₅ from the Materials Project", "solid BaSnO₃ from the Materials Project"]}, "capture_of_a_carrier": {"charge_before": -1, "captures": "hole", "zero_phonon_line_eV": 1.94, "relaxation_energy_eV": 0.78, "mean_phonon_energy_meV": 56, "huang_rhys_factor": 14.0, "classical_barrier_to_nonradiative_capture_eV": 0.43, "emission_peak_if_radiative_eV": 1.16, "emission_width_at_300_K_eV": 0.55}}, "ground_state": {"method": "r²SCAN", "program": "our DFT code", "energy_above_hull_meV_per_atom": 0, "magnetic_order": "none"}, "notes_on_the_results": {"notes": ["Aligned by the mean electrostatic potential, HSE06's valence-band top lies 0.41 eV below r²SCAN's, and its conduction-band bottom 0.14 eV above r²SCAN's, whose gap is 2.25 eV with the supercell's settings. These values leave out spin–orbit coupling, which narrows the ground state's gap by 0.26 eV. Unless it is said below, a deep level stays put while those edges move, so its depth changes by that edge's shift.", "The formation energies and levels are from single points in our DFT code with r²SCAN, at the same k-point, on the structures that VASP relaxed: the perfect cell's and the defect's at charges of +1, 0 and −1. The elements' energies are our DFT code's too, as the chemical potentials are. The structures, the spins, the orbitals that decide which states count and the relaxation that follows a capture are VASP's. So are r²SCAN's own gap and band edges above.", "The level (+1/−1) takes more than one electron at once (negative U), and there the charge 0 lies 0.26 eV higher.", "At a charge of −1, it has 6 O at 2.34 Å, where Bi had 6 O at 2.32 Å. At a charge of +1, it has 6 O at 2.13 Å, where Bi had 6 O at 2.32 Å.", "At a charge of −1 the defect can capture a hole from the valence-band top, which frees 1.94 eV. The atoms then move, by 2.8 amu^½ Å in mass-weighted distance, and give 0.78 eV to phonons, so the emission peaks at 1.16 eV. Of that relaxation, 0.29 eV is the correction for the cell's size, mostly for the ions' polarisation beyond it. The motion and its forces are only those within the cell. By the forces that set off that motion, the phonons' mean energy is 56 meV, and so the Huang–Rhys factor is 14. That makes the band 0.49 eV wide at half its height in the cold, and 0.55 eV at 300 K. The two states' parabolas cross 0.43 eV up, which is the classical barrier to capture without light. Any error in HSE06's gap passes into these energies. This capture is at the level (0/−1), 1.94 eV above the valence-band top and 0.87 eV below the conduction-band bottom. That isn't among the levels above, since the state at a charge of 0 misses being stable by 0.26 eV where it comes nearest. In that state, with one unpaired electron, it has 6 O at 2.20 Å, where Bi had 6 O at 2.32 Å. Stiff modes rule the phonons' mean energy, so the Huang–Rhys factor is a lower bound. In our tests in GaN, this method's emission peaks were 0.15 to 0.9 eV too low.", "O₂ is taken as no richer than at 1000 K and 1 bar, and all else is at 0 K. With the Fermi level less than 1.21 eV above the valence-band top its energy is below zero, so it would form until it had pushed the Fermi level back.", "The remaining notes are on the crystal's structure and ground state.", "Without spin–orbit coupling, a wide gap in r²SCAN of an oxide of Bi is typically within about 10% of the measured edge of absorption."]}, "run_times": {"this_property": ["Our DFT code, r²SCAN single point, 5 runs: from 8 s (10 atoms, 4×4×4 k-mesh) to 53 s (60 atoms, 1 k-point, spin-polarised) on 4 vCPUs, summing to 2.2 min.", "Our DFT code, HSE06 single point with band energies (10 atoms, 4×4×4 k-mesh, bands at 3 k-points): 40 s on 16 vCPUs (AMD EPYC).", "Our DFT code, r²SCAN single point with band energies (10 atoms, 5×5×5 k-mesh, bands at 4 k-points): 10 s on 4 vCPUs (AMD EPYC).", "Our DFT code, r²SCAN DFPT Γ-point phonons, permittivity and Born charges with their ground state (10 atoms, 4×4×4 k-mesh, further k-points of its own for the field's response): 22 s on 16 vCPUs (AMD EPYC).", "pydefect, finite-size charge corrections, 9 runs: 2 s each on 4 vCPUs, summing to 18 s.", "Its runs, timed or not, include those on the perfect crystal, and any on an element, but not those behind its hull of competing phases."]}}